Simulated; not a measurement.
{"title": "Selective deposition: HfCp(NMe₂)₃ [(cyclopentadienyl)tris(dimethylamido)hafnium] on a layer of the inhibitor SiPh(OMe)₃ [trimethoxy(phenyl)silane] on amorphous SiO₂ with 4.1 OH per nm²", "layer": {"each_molecule_binds_by": "SiPh(OMe)₃ + H* → SiC₈H₁₁O₂* + CH₄O", "molecules_in_the_full_cell": 3, "molecules_per_nm2": 2.1, "note": "The layer is taken as given here, whether or not it would form and last at a process's temperature."}, "notation": "A star marks what is bound to the surface, and an inhibitor's group is written as its formula in square brackets.", "series": [{"series": "Selective deposition: HfCp(NMe₂)₃ [(cyclopentadienyl)tris(dimethylamido)hafnium] on a layer of SiPh(OMe)₃ [trimethoxy(phenyl)silane] on each surface", "what_changes": "the surface"}, {"series": "Selective deposition: each precursor on a layer of SiPh(OMe)₃ [trimethoxy(phenyl)silane] on amorphous SiO₂ with 4.1 OH per nm²", "what_changes": "the precursor"}, {"series": "Selective deposition: HfCp(NMe₂)₃ [(cyclopentadienyl)tris(dimethylamido)hafnium] on a layer of each inhibitor on amorphous SiO₂ with 4.1 OH per nm²", "what_changes": "the inhibitor"}], "method": {"slab": "The slab was cut from a glass that the learned potential PET-MAD-S 1.6 quenched from the melt, and that r²SCAN+rVV10 relaxed to zero stress. Its lower part is held, and the cut bonds there are capped with H or OH. That potential chose which silanols to condense, and annealed the top, and r²SCAN+rVV10 then chose among several forms. Learned potentials proposed the layer's packing. For this record DFT relaxed all but the 34 held atoms of the slab's 164 (Si₃₂C₂₄H₄₂O₆₆), in a periodic cell of 12.05 by 12.04 Å at 91° (1.45 nm²) that is 32.5 Å high. Those atoms and that height are the full layer's.", "dft": "Plane-wave PAW DFT, with a cutoff of 540 eV (around which the plane waves fade out), the Γ point alone, Gaussian smearing of 0.01 eV and a dipole correction. Each gas is one molecule in a box, at the same cutoff. Structures were converged on r²SCAN+rVV10's own forces, to 0.05 eV/Å, or at worst 0.1, unless a doubt says otherwise, by our optimiser, in which a learned potential only chooses the next point. Each energy is then a single point with a search for lower electronic states, magnetic ones included. The values in HSE06-D3(BJ), optB88-vdW, rev-vdW-DF2 and ωB97M-V are such single points on r²SCAN+rVV10's structures, and not those methods' own minima or saddles.", "search": "The structures were proposed by the potential PET-MAD (PET-MAD-S 1.6, learned from r²SCAN without spin), with D3(BJ) added. For binding, the whole precursor was dropped on the layer from up to 30 starts, and the lowest were briefly annealed with the layer. A reaction's own start counts as bound too, unless the potential's way in to it has a hump that would hinder it. A lower start behind such a hump is noted, or listed as a reaction if it binds by over 1.8 eV. Each search's energies count from the lowest, in DFT, of a few forms of the layer alone, among them any lower one that it had itself made. These reactions were searched, unless a note says otherwise: the sort that is fastest on the clean face and up to two others, at the roomiest places that the layer leaves, and the likeliest of a few sorts of attack on the inhibitor. For each, the precursor was lowered into the layer from up to 30 starts, held with its bonds half made, and annealed. The lowest structures were climbed to saddles, or scanned along those bonds. Where the top was low, the precursor was also drawn back out by stages, to look for a higher point on its way in. DFT then converged the best path's top and its products, but didn't follow the path between them. A saddle has a negative curvature in DFT along the reacting bonds, and may have soft unstable motions besides. Where none was reached, the top is a structure that springs held, without the springs' energy, which can lie above or below the true saddle. Where the way in has a top too, the values are for the one whose free energy at 500 K is estimated to be higher, and each rate takes whichever is higher by its own method and temperature. A second learned potential also annealed some of the best structures, and its structure is used where DFT found that clearly lower. A lower pose or path, or another reaction altogether, may exist.", "states": "All of these are r²SCAN+rVV10's, unless a key names another method. An atom's number is its place in the cell, and a bonded neighbour is any atom within about 1.3 times the sum of the covalent radii, which at a saddle can be a mere contact. Energies count from the surface before the step, with any arriving gas far away. A slab's gap and edges are those of the whole thin slab at its k-points, surface states and underside included, so they aren't the material's own. The dipole is the whole cell's, and is positive where its positive end is on top. The room above a site is the mean distance to the inhibitors' nearest heavy atom from points 1.5, 3 and 4.5 Å above it, each counted up to 6 Å. Positions are those of the precursor and the atoms that hold it, with the vacuum along +z.", "rates": "Rates are by transition-state theory, from each named method's energies on r²SCAN+rVV10's structures, with a value for each temperature. The spread is the range of the methods' logarithms. rev-vdW-DF2 and optB88-vdW are close kin, so their agreement shows little. Gases are ideal, with their translation, rigid rotation, symmetry number and spin. Calculated vibrations are r²SCAN+rVV10's harmonic ones, of the whole molecule and of the surface's light atoms that it engages. A small imaginary one counts as real, and any under 50 cm⁻¹ is raised to that. Estimated vibrations come from a rule of ours, which turns a gas's rigid motions into soft vibrations and is fitted to calculated ones, so their prefactors are only typical ones. On 919 calculated states, most of them outside that fit, it misses the free energy's thermal part by 12% on average (about 13-fold in a rate at 280 °C), and by far more with bulky ligands, so it's shifted to match a like calculated state where there is one. For a bulky precursor that is bonded or reacting on an insulator's layer, that shift instead comes from fits of ours to how tightly its structure is held, made on about 4,000 calculated states. With each face left out in turn, they miss those states' thermal part by 5% on average (about threefold in a rate at 250 °C). They're less sure in the most crowded states, and at a top that is no saddle. Every site is taken to cover 0.2 nm², to match the calculated one, to ignore its neighbours and to trap each molecule that strikes it while it's empty. Desorption follows from that by detailed balance. “At once” marks a constant over kT/h, about 10¹³ s⁻¹, where this theory fails and no spread is given. A reaction's rate is how fast an unreacted site is converted for good, if that were its only reaction. A product can fall back until its by-product leaves, or until a further step uses it up, which is assumed to take a second. Only the time that a site spends unreacted is counted, so a rate can exceed that step's. The rate includes the wait for a molecule, so it can't exceed the collisions, and methods that all reach that limit may still differ on the barrier. Tunnelling, other conformers and a weakly bound molecule's free gliding are left out, so the spread isn't the whole error. These are single steps on an ideal face, and not rates of growth."}, "known_errors": ["This method's transition states missed our check against measurements: r²SCAN+rVV10 put 18 of 19, mostly of small molecules on silicon and metals, lower against the gas than experiments do, and was off by 0.38 eV on average (76% of their mean size, or 3.7 decades in a rate at 250 °C), and rev-vdW-DF2 by 0.30 eV (59%). A second check judged r²SCAN+rVV10's mean errors by pass marks that we fixed beforehand. Its measurements are mostly of small molecules, and its desorptions mostly of weakly bound ones, near 200 K. The 55 free-energy barriers to desorption from metals were 22% off, mostly too high, which passes, but is no better than guessing one value for all (rev-vdW-DF2 was 30% off, mostly too low, and misses). Without Au and Ag r²SCAN+rVV10's error is 32%, which would miss. The 31 on bare oxides and graphite were 18% off, which passes (rev-vdW-DF2 was 29% off, and misses). The 20 prefactors of desorption were 1.5 decades off, mostly too high, which only just passes, but is no better than guessing one value for all. The 16 free-energy barriers to a first reaction on metals were 26% off, mostly too low, which misses (rev-vdW-DF2 was 26% off, mostly too low, and misses). The 14 free-energy barriers to a layer's decomposition on metals were 51% off, mostly too high, which misses, and is no better than guessing one value for all (rev-vdW-DF2 was 50% off, and misses). The worst was four times too high, in a perfect layer that left its fragments no free site, and 3 more layers gave no value. The 10 chances that a precursor reacts at a collision were 4.2 decades off, too high in 8, which misses, and is no better than guessing one value for all (rev-vdW-DF2 was 4.0 decades off, too high in 8, and misses). About half of those references are our estimates from the dose that saturates a face, whereas the calculation is for its best site. The 12 chances that H₂ or CH₄ reacts at a collision with a metal were 1.6 decades off, too high in 12, which passes (rev-vdW-DF2 was 1.0 decades off, too high in 10, and passes). The 43 full layers' densities were 27% off, which misses. On metals the outcome was right for 42 of 43 molecules that react on heating, and 18 of 27 that leave whole, which misses. Another 5 of its slowest cases hadn't ended. No rate was checked for a precursor of Mo, Ru or Hf, on a native oxide, or for any precursor on a layer.", "The layer is one packing in a small periodic cell, on an ideal slab, and a missing molecule repeats in every cell. A real layer has a range of gaps, and boundaries and dirt, and can spread aside to make room. A co-reactant can also change it, as by hydrolysing a silane's remaining ligands. So these numbers don't say whether a real film grows. No barrier in a layer has been checked against a measurement.", "Forty cases on layers were searched again, from another seed and with twice the effort. In r²SCAN+rVV10, 76 bound states moved by 0.06 eV on average (5% of the binding), and three were lower by 0.2 to 0.9 eV. 126 reactions' tops moved by 0.15 eV (13% of their mean distance from the gas's level): 12 were lower by 0.2 to 1.3 eV, and 14 higher by 0.2 to 1.0. So the fastest rate at 250 °C moved over a hundredfold on 17 of 75 faces. Both searches share their potentials and their rules for sites, and can miss the same path.", "Outside the rates, energies are electronic ones, extrapolated to no smearing, with no zero-point, thermal or entropy terms and no spin–orbit coupling. They hold for this slab and coverage, and the slab's size wasn't varied for this case.", "These are calculated steps on ideal slabs, and no forecast of whether or where a film grows, even where the methods agree. A rule that we built on such steps called 22 of 50 published cases of selective deposition rightly (44%), where always saying “no selectivity” gets 25.", "The SiO₂ slab isn't in its lowest form. The values here count from the slab as it was prepared, unless they say otherwise."], "doubts": ["This is one patch of 1.5 nm² of one glass, whose sites differ from each other and from other patches'. It has strained small rings, and hollows about 5 Å deep."], "on_the_full_layer": {"the_layer_alone": {"room_above_the_roomiest_site_Å": 2.7, "gap_eV": {"r²SCAN+rVV10": 4.88, "HSE06-D3(BJ)": 5.66}, "band_edges_from_the_vacuum_eV": {"r²SCAN+rVV10": {"highest_filled": -6.25, "lowest_empty": -1.37}, "HSE06-D3(BJ)": {"highest_filled": -6.68, "lowest_empty": -1.02}}, "dipole_e_Å": 0.13}, "binding": {"value": {"quantity": "adsorption energy of the whole precursor, which is negative where it binds", "eV": {"r²SCAN+rVV10": -0.78, "HSE06-D3(BJ)": -0.81, "optB88-vdW": -1.01, "rev-vdW-DF2": -0.68, "ωB97M-V": -0.87}, "agreement": "The slab's 5 methods with dispersion agree on the sign, and span 0.33 eV, or 42% of r²SCAN+rVV10's value."}, "held_by": "no bond or hydrogen bond, going by distances", "shortest_distances_Å": {"its H to an inhibitor's O": 2.41}, "height_of_its_Hf_above_the_undisturbed_layer's_highest_heavy_atom_Å": 1.6, "bader_charge_of_the_bound_molecule_e": 0.01}, "reactions": [{"sort": "exchange of its NMe₂ with the face's O–H", "equation": "O–H* + HfCp(NMe₂)₃ → O–Hf(C₅H₅)(NMe₂)₂* + HNMe₂"}, {"sort": "an attack across the Si–O bond that anchors the inhibitor", "equation": "O–[C₈H₁₁O₂Si]* + HfCp(NMe₂)₃ → O–Hf(C₅H₅)(NMe₂)₂* + [C₈H₁₁O₂Si]NMe₂"}], "not_searched": ["The clean face's reaction O–H* + HfCp(NMe₂)₃ → O–Hf(NMe₂)₃* + CpH wasn't searched here."], "rates": {"celsius": [150, 250, 350], "gas_pressure_Pa": 10, "log10_collisions_with_a_site_per_second": [4.1, 4.1, 4.0], "the_whole_molecule": {"vibrations": "estimated", "entropy_of_adsorption_J_per_mol_K_at_250_C_and_1_bar": -215, "desorption": {"log10_prefactor_per_second_at_250_C": 19.1, "arrhenius_activation_energy_eV_at_250_C": {"r²SCAN+rVV10": 0.67, "optB88-vdW": 0.89, "HSE06-D3(BJ)": 0.69, "ωB97M-V": 0.76}, "log10_rate_constant_per_second": {"r²SCAN+rVV10": [11.2, 12.7, "at once"], "rev-vdW-DF2": [12.3, "at once", "at once"], "optB88-vdW": [8.4, 10.5, 11.9], "HSE06-D3(BJ)": [10.8, 12.4, "at once"], "ωB97M-V": [10.0, 11.8, 12.9], "spread": [3.9, null, null]}}, "log10_share_of_sites_taken_if_it_did_not_react": {"r²SCAN+rVV10": [-7.0, -8.6, -9.7], "rev-vdW-DF2": [-8.2, -9.6, -10.5], "optB88-vdW": [-4.3, -6.4, -7.8], "HSE06-D3(BJ)": [-6.7, -8.4, -9.4], "ωB97M-V": [-5.9, -7.7, -8.9], "spread": [3.9, 3.2, 2.7]}}, "reactions": [{"equation": "O–H* + HfCp(NMe₂)₃ → O–Hf(C₅H₅)(NMe₂)₂* + HNMe₂"}, {"equation": "O–[C₈H₁₁O₂Si]* + HfCp(NMe₂)₃ → O–Hf(C₅H₅)(NMe₂)₂* + [C₈H₁₁O₂Si]NMe₂, where the inhibitor's group is in square brackets", "vibrations": "estimated", "over_its_transition_state_from_the_bound_molecule": {"log10_prefactor_per_second_at_250_C": 10.1, "log10_rate_constant_per_second": {"r²SCAN+rVV10": [-18.6, -13.1, -9.4], "rev-vdW-DF2": [-20.6, -14.8, -10.8], "optB88-vdW": [-19.4, -13.8, -9.9], "HSE06-D3(BJ)": [-21.8, -15.7, -11.6], "ωB97M-V": [-16.7, -11.5, -8.1], "spread": [5.1, 4.2, 3.5]}}, "log10_rate_per_site_per_second_if_it_were_the_only_reaction": {"r²SCAN+rVV10": [-25.6, -21.7, -19.0], "rev-vdW-DF2": [-28.8, -24.3, -21.2], "optB88-vdW": [-23.7, -20.2, -17.8], "HSE06-D3(BJ)": [-28.5, -24.1, -21.0], "ωB97M-V": [-22.5, -19.2, -17.0], "spread": [6.3, 5.1, 4.2]}}]}}, "on_the_layer_with_one_molecule_missing": {"the_layer_alone": {"room_above_the_roomiest_site_Å": 4.5, "gap_eV": {"r²SCAN+rVV10": 4.47, "HSE06-D3(BJ)": 5.21}, "band_edges_from_the_vacuum_eV": {"r²SCAN+rVV10": {"highest_filled": -6.07, "lowest_empty": -1.6}, "HSE06-D3(BJ)": {"highest_filled": -6.48, "lowest_empty": -1.27}}, "dipole_e_Å": 0.29}, "binding": {"value": {"quantity": "adsorption energy of the whole precursor, which is negative where it binds", "eV": {"r²SCAN+rVV10": -1.09, "HSE06-D3(BJ)": -1.21, "optB88-vdW": -1.46, "rev-vdW-DF2": -1.0, "ωB97M-V": -1.2}, "agreement": "The slab's 5 methods with dispersion agree on the sign, and span 0.46 eV, or 42% of r²SCAN+rVV10's value."}, "held_by": "no bond or hydrogen bond, going by distances", "shortest_distances_Å": {"its H to the face's Si": 3.03}, "height_of_its_Hf_above_the_undisturbed_layer's_highest_heavy_atom_Å": -1.1, "bader_charge_of_the_bound_molecule_e": 0.02, "notes_on_the_results": {"doubts": ["The search met a form of the layer that lies 0.41 eV below the one that it was given, and its energies count from that."]}}, "reactions": [{"sort": "exchange of its NMe₂ with the face's O–H", "equation": "O–H* + HfCp(NMe₂)₃ → O–Hf(C₅H₅)(NMe₂)₂* + HNMe₂", "outcome": "DFT converged a saddle, which in the learned potential leads from the whole precursor to the products. On the way in between the inhibitors, the potential found no hump that lay above both its own top of the reaction and a level 1.1 eV under the gas.", "values": [{"quantity": "energy of the saddle, from the layer and the gas apart", "eV": {"r²SCAN+rVV10": -0.84, "HSE06-D3(BJ)": -0.84, "optB88-vdW": -1.15, "rev-vdW-DF2": -0.65, "ωB97M-V": -0.96}, "agreement": "The slab's 5 methods with dispersion agree on the sign, and span 0.50 eV, or 60% of r²SCAN+rVV10's value."}, {"quantity": "barrier, from the bound precursor to the saddle", "eV": {"r²SCAN+rVV10": 0.25, "HSE06-D3(BJ)": 0.37, "optB88-vdW": 0.31, "rev-vdW-DF2": 0.35, "ωB97M-V": 0.24}, "agreement": "The slab's 5 methods with dispersion span 0.13 eV, or 52% of r²SCAN+rVV10's value."}, {"quantity": "that top less the same reaction's on the clean face, each from its own reactants apart, in its own cell and at its own best site, which needn't be the same one", "eV": {"r²SCAN+rVV10": 0.76, "HSE06-D3(BJ)": 0.82, "optB88-vdW": 0.75, "rev-vdW-DF2": 0.81, "ωB97M-V": 0.75}, "agreement": "The slab's 5 methods with dispersion agree on the sign, and span 0.07 eV, or 9% of r²SCAN+rVV10's value."}, {"quantity": "reaction energy with all the products on the surface, from the layer and the gas apart", "eV": {"r²SCAN+rVV10": -1.71, "HSE06-D3(BJ)": -1.64, "optB88-vdW": -1.93, "rev-vdW-DF2": -1.38, "ωB97M-V": -2.01}, "agreement": "The slab's 5 methods with dispersion agree on the sign, and span 0.63 eV, or 37% of r²SCAN+rVV10's value."}, {"quantity": "reaction energy with its last product in the gas, from the layer and the gas apart", "eV": {"r²SCAN+rVV10": -1.43, "HSE06-D3(BJ)": -1.53, "optB88-vdW": -1.66, "rev-vdW-DF2": -1.26, "ωB97M-V": -1.63}, "agreement": "The slab's 5 methods with dispersion agree on the sign, and span 0.40 eV, or 28% of r²SCAN+rVV10's value."}], "states": [{"state": "the reaction's top", "energy_eV": -0.84, "lengths_Å": {"H93–N156": 1.37, "Hf144–O92": 3.49, "O92–H93": 1.16, "Hf144–N156": 2.16}, "height_of_its_Hf_above_the_undisturbed_layer's_highest_heavy_atom_Å": -1.8, "bonded_neighbours_Å": {"O92": "H93 1.16, Si71 1.58", "H93": "O92 1.16", "Hf144": "N174 2.01, N165 2.04, N156 2.16, C148 2.47, C149 2.49, C147 2.51, C145 2.56, C146 2.57", "N156": "C155 1.47, C157 1.47, Hf144 2.16"}, "bader_charges_e": {"O92": -1.54, "H93": 0.6, "Hf144": 2.36, "N156": -1.22}, "gap_eV": {"r²SCAN+rVV10": 3.23, "HSE06-D3(BJ)": 4.13}, "dipole_e_Å": 0.48}, {"state": "the products on the surface", "energy_eV": -1.71, "lengths_Å": {"H93–N156": 1.02, "Hf144–O92": 2.18, "O92–H93": 2.42, "Hf144–N156": 2.31}, "height_of_its_Hf_above_the_undisturbed_layer's_highest_heavy_atom_Å": -2.6, "bonded_neighbours_Å": {"O92": "Si71 1.59, Hf144 2.18", "H93": "N156 1.02", "Hf144": "N174 2.04, N165 2.13, N156 2.31, O92 2.18, C148 2.48, C147 2.52, C149 2.52, C146 2.58, C145 2.60", "N156": "H93 1.02, C155 1.47, C157 1.47, Hf144 2.31"}, "bader_charges_e": {"O92": -1.57, "H93": 0.43, "Hf144": 2.45, "N156": -1.13}, "gap_eV": {"r²SCAN+rVV10": 2.42, "HSE06-D3(BJ)": 3.3}, "dipole_e_Å": 0.24}, {"state": "the surface without what leaves", "energy_eV": -1.43, "lengths_Å": {"Hf144–O92": 2.03}, "height_of_its_Hf_above_the_undisturbed_layer's_highest_heavy_atom_Å": -2.9, "bonded_neighbours_Å": {"O92": "Si71 1.59, Hf144 2.03", "Hf144": "N174 2.01, N165 2.04, O92 2.03, C145 2.49, C149 2.52, C146 2.52, C147 2.55, C148 2.55"}, "bader_charges_e": {"O92": -1.55, "Hf144": 2.42}, "gap_eV": {"r²SCAN+rVV10": 3.04, "HSE06-D3(BJ)": 3.94}, "dipole_e_Å": 0.2}], "notes_on_the_results": {"doubts": ["The search met a form of the layer that lies 0.41 eV below the one that it was given, and its energies count from that."]}}, {"sort": "an attack across the Si–O bond that anchors the inhibitor", "equation": "O–[C₈H₁₁O₂Si]* + HfCp(NMe₂)₃ → O–Hf(C₅H₅)(NMe₂)₂* + [C₈H₁₁O₂Si]NMe₂", "outcome": "DFT converged a saddle. On the way in between the inhibitors, the potential found no hump that lay above both its own top of the reaction and a level 1.1 eV under the gas.", "doubts": ["Some of these results are doubtful; see the notes after them."], "values": [{"quantity": "energy of the saddle, from the layer and the gas apart", "eV": {"r²SCAN+rVV10": 0.69, "HSE06-D3(BJ)": 0.83, "optB88-vdW": 0.42, "rev-vdW-DF2": 0.85, "ωB97M-V": 0.41}, "agreement": "The slab's 5 methods with dispersion agree on the sign, and span 0.44 eV, or 64% of r²SCAN+rVV10's value."}, {"quantity": "barrier, from the bound precursor to the saddle", "eV": {"r²SCAN+rVV10": 1.78, "HSE06-D3(BJ)": 2.04, "optB88-vdW": 1.89, "rev-vdW-DF2": 1.85, "ωB97M-V": 1.61}, "agreement": "The slab's 5 methods with dispersion span 0.43 eV, or 24% of r²SCAN+rVV10's value."}, {"quantity": "reaction energy with all the products on the surface, from the layer and the gas apart", "eV": {"r²SCAN+rVV10": -0.03, "HSE06-D3(BJ)": 0.03, "optB88-vdW": -0.34, "rev-vdW-DF2": 0.12, "ωB97M-V": -0.29}, "agreement": "The slab's 5 methods with dispersion disagree on the sign, and span 0.46 eV."}, {"quantity": "reaction energy with its last product in the gas, from the layer and the gas apart", "eV": {"r²SCAN+rVV10": 0.05, "HSE06-D3(BJ)": -0.05, "optB88-vdW": 0.07, "rev-vdW-DF2": 0.03, "ωB97M-V": 0.02}, "agreement": "The slab's 5 methods with dispersion disagree on the sign, and span 0.12 eV, about a value near zero."}], "states": [{"state": "the reaction's top", "energy_eV": 0.69, "lengths_Å": {"Si122–N156": 1.85, "Hf144–O99": 2.31, "Si122–O99": 2.22, "Hf144–N156": 2.31}, "height_of_its_Hf_above_the_undisturbed_layer's_highest_heavy_atom_Å": -2.1, "bonded_neighbours_Å": {"O99": "Si79 1.62, Si122 2.22, Hf144 2.31", "Si122": "O140 1.65, O135 1.68, O99 2.22, N156 1.85, C128 1.93", "Hf144": "N165 2.04, N174 2.10, N156 2.31, O99 2.31, C149 2.49, C145 2.49, C148 2.58, C146 2.59, C147 2.64, C155 2.85", "N156": "C157 1.48, C155 1.50, Si122 1.85, Hf144 2.31"}, "bader_charges_e": {"O99": -1.58, "Si122": 3.17, "Hf144": 2.4, "N156": -1.45}, "gap_eV": {"r²SCAN+rVV10": 3.05, "HSE06-D3(BJ)": 3.94}, "dipole_e_Å": 0.38}, {"state": "the products on the surface", "energy_eV": -0.03, "lengths_Å": {"Si122–N156": 1.78, "Hf144–O99": 2.09, "Si122–O99": 3.48, "Hf144–N156": 2.54}, "height_of_its_Hf_above_the_undisturbed_layer's_highest_heavy_atom_Å": -2.2, "bonded_neighbours_Å": {"O99": "Si79 1.59, Hf144 2.09", "Si122": "O140 1.60, O135 1.65, N156 1.78, C128 1.86", "Hf144": "N165 2.05, N174 2.13, N156 2.54, O99 2.09, C149 2.49, C145 2.50, C148 2.55, C146 2.55, C147 2.59", "N156": "C157 1.48, C155 1.49, Si122 1.78, Hf144 2.54"}, "bader_charges_e": {"O99": -1.55, "Si122": 3.18, "Hf144": 2.44, "N156": -1.49}, "gap_eV": {"r²SCAN+rVV10": 2.27, "HSE06-D3(BJ)": 3.16}, "dipole_e_Å": 0.43}, {"state": "the surface without what leaves", "energy_eV": 0.05, "lengths_Å": {"Hf144–O99": 1.98}, "height_of_its_Hf_above_the_undisturbed_layer's_highest_heavy_atom_Å": -2.7, "bonded_neighbours_Å": {"O99": "Si79 1.59, Hf144 1.98", "Hf144": "O99 1.98, N174 2.02, N165 2.03, C145 2.46, C149 2.46, C146 2.52, C148 2.55, C147 2.58, C173 2.84"}, "bader_charges_e": {"O99": -1.53, "Hf144": 2.41}, "gap_eV": {"r²SCAN+rVV10": 3.5, "HSE06-D3(BJ)": 4.42}, "dipole_e_Å": 0.3}], "notes_on_the_results": {"doubts": ["Its saddle wasn't followed down to the reactants and the products.", "The search met a form of the layer that lies 0.41 eV below the one that it was given, and its energies count from that."]}}], "not_searched": ["The clean face's reaction O–H* + HfCp(NMe₂)₃ → O–Hf(NMe₂)₃* + CpH wasn't searched here."], "rates": {"celsius": [150, 250, 350], "gas_pressure_Pa": 10, "log10_collisions_with_a_site_per_second": [4.1, 4.1, 4.0], "the_whole_molecule": {"vibrations": "estimated", "entropy_of_adsorption_J_per_mol_K_at_250_C_and_1_bar": -215, "desorption": {"log10_prefactor_per_second_at_250_C": 19.1, "arrhenius_activation_energy_eV_at_250_C": {"r²SCAN+rVV10": 0.97, "rev-vdW-DF2": 0.89, "optB88-vdW": 1.35, "HSE06-D3(BJ)": 1.1, "ωB97M-V": 1.09}, "log10_rate_constant_per_second": {"r²SCAN+rVV10": [7.5, 9.7, 11.2], "rev-vdW-DF2": [8.5, 10.5, 11.9], "optB88-vdW": [3.0, 6.1, 8.2], "HSE06-D3(BJ)": [6.0, 8.6, 10.2], "ωB97M-V": [6.1, 8.6, 10.3], "spread": [5.5, 4.4, 3.7]}}, "log10_share_of_sites_taken_if_it_did_not_react": {"r²SCAN+rVV10": [-3.4, -5.7, -7.2], "rev-vdW-DF2": [-4.4, -6.5, -7.9], "optB88-vdW": [0.0, -2.0, -4.1], "HSE06-D3(BJ)": [-1.9, -4.5, -6.2], "ωB97M-V": [-2.0, -4.6, -6.3], "spread": [4.4, 4.5, 3.8]}}, "reactions": [{"equation": "O–H* + HfCp(NMe₂)₃ → O–Hf(C₅H₅)(NMe₂)₂* + HNMe₂", "vibrations": "calculated and estimated", "over_its_transition_state_from_the_bound_molecule": {"log10_prefactor_per_second_at_250_C": 12.0, "arrhenius_activation_energy_eV_at_250_C": {"r²SCAN+rVV10": 0.19, "rev-vdW-DF2": 0.29, "optB88-vdW": 0.25, "HSE06-D3(BJ)": 0.3, "ωB97M-V": 0.18}, "log10_rate_constant_per_second": {"r²SCAN+rVV10": [9.8, 10.2, 10.5], "rev-vdW-DF2": [8.5, 9.2, 9.6], "optB88-vdW": [9.0, 9.6, 10.0], "HSE06-D3(BJ)": [8.3, 9.0, 9.5], "ωB97M-V": [9.9, 10.3, 10.5], "spread": [1.6, 1.3, 1.0]}}, "log10_reverse_rate_constant_per_second": {"r²SCAN+rVV10": [6.4, 8.2, 9.3], "rev-vdW-DF2": [8.2, 9.6, 10.5], "optB88-vdW": [7.7, 9.1, 10.1], "HSE06-D3(BJ)": [7.4, 8.9, 10.0], "ωB97M-V": [4.4, 6.5, 7.9], "spread": [3.8, 3.1, 2.6]}, "desorption_of_its_by_product": "at once", "log10_chance_that_a_colliding_molecule_reacts_before_it_leaves": {"r²SCAN+rVV10": [0.0, -0.1, -0.8], "rev-vdW-DF2": [-0.3, -1.4, -2.3], "optB88-vdW": [0.0, 0.0, 0.0], "HSE06-D3(BJ)": [0.0, -0.1, -0.8], "ωB97M-V": [0.0, 0.0, -0.2], "spread": [0.3, 1.4, 2.3]}, "log10_rate_per_site_per_second_if_it_were_the_only_reaction": {"r²SCAN+rVV10": [4.1, 3.9, 3.2], "rev-vdW-DF2": [3.8, 2.7, 1.8], "optB88-vdW": [4.1, 4.1, 4.0], "HSE06-D3(BJ)": [4.1, 4.0, 3.2], "ωB97M-V": [4.1, 4.1, 3.8], "spread": [0.3, 1.4, 2.2]}}, {"equation": "O–[C₈H₁₁O₂Si]* + HfCp(NMe₂)₃ → O–Hf(C₅H₅)(NMe₂)₂* + [C₈H₁₁O₂Si]NMe₂, where the inhibitor's group is in square brackets", "vibrations": "estimated", "over_its_transition_state_from_the_bound_molecule": {"log10_prefactor_per_second_at_250_C": 8.9, "log10_rate_constant_per_second": {"r²SCAN+rVV10": [-12.8, -8.7, -5.9], "rev-vdW-DF2": [-13.7, -9.4, -6.5], "optB88-vdW": [-14.2, -9.8, -6.8], "HSE06-D3(BJ)": [-15.9, -11.2, -8.0], "ωB97M-V": [-10.9, -7.1, -4.5], "spread": [5.0, 4.1, 3.5]}}, "log10_rate_per_site_per_second_if_it_were_the_only_reaction": {"r²SCAN+rVV10": [-16.2, -14.4, -13.1], "rev-vdW-DF2": [-18.1, -15.9, -14.4], "optB88-vdW": [-14.2, -11.8, -10.9], "HSE06-D3(BJ)": [-17.8, -15.7, -14.2], "ωB97M-V": [-12.9, -11.7, -10.8], "spread": [5.2, 4.2, 3.6]}}]}}, "run_times": ["annealing of the layer with the learned potential PET-MAD and D3(BJ), 2 runs (143 to 164 atoms): 942 to 1,254 s each on 16 vCPUs (AMD EPYC).", "search for the precursor's poses on the layer with the learned potential PET-MAD and D3(BJ), 2 runs (181 to 202 atoms): 1,178 to 1,414 s each on 16 vCPUs (AMD EPYC).", "search for the precursor's reaction in the layer with the learned potential PET-MAD and D3(BJ), 4 runs (181 to 202 atoms): 3,195 to 6,005 s each on 16 vCPUs (AMD EPYC, Intel Xeon).", "r²SCAN+rVV10 relaxation of a molecule in the DFT code, with the learned potential PET-MAD choosing the steps, 3 runs (31 to 38 atoms): 36 to 79 s each on 16 vCPUs (AMD EPYC).", "r²SCAN+rVV10 single point of a molecule in the DFT code, with a search for lower electronic states, 3 runs (31 to 38 atoms): 46 to 103 s each on 16 vCPUs (AMD EPYC, Intel Xeon).", "r²SCAN+rVV10 relaxation, with the learned potential PET-MAD choosing the steps, 24 runs (143 to 202 atoms): 50 to 261 s each on 16 vCPUs (AMD EPYC, Intel Xeon).", "anneals by molecular dynamics, and relaxations with a learned potential, and not DFT, 6 runs (181 to 202 atoms): 145 to 228 s each on one shared H100.", "r²SCAN+rVV10 single point, with a search for lower electronic states, 16 runs (143 to 202 atoms): 90 to 626 s each on 16 vCPUs (AMD EPYC, Intel Xeon).", "r²SCAN+rVV10 search for a saddle in the DFT code, with the learned potential PET-MAD choosing the steps, 6 runs (181 to 202 atoms): 111 to 1,968 s each on 16 vCPUs (AMD EPYC, Intel Xeon).", "r²SCAN+rVV10 relaxation of a molecule in the DFT code, with the learned potential PET-MAD choosing the steps (10 atoms): 20 s on 8 vCPUs (AMD EPYC).", "r²SCAN+rVV10 single point of a molecule in the DFT code, with a search for lower electronic states (10 atoms): 21 s on 8 vCPUs (AMD EPYC).", "rev-vdW-DF2 single point, with a search for lower electronic states, 2 runs (143 to 164 atoms): 54 to 103 s each on 16 vCPUs (AMD EPYC, Intel Xeon).", "optB88-vdW single point, with a search for lower electronic states, 2 runs (143 to 164 atoms): 45 to 111 s each on 16 vCPUs (AMD EPYC, Intel Xeon).", "HSE06-D3(BJ) single point, with a search for lower electronic states, 2 runs (143 to 164 atoms): 252 to 726 s each on 16 vCPUs (AMD EPYC, Intel Xeon).", "ωB97M-V single point, with a search for lower electronic states, 2 runs (143 to 164 atoms): 1,415 to 1,471 s each on 16 vCPUs (Intel Xeon).", "rev-vdW-DF2 single point of a molecule in the DFT code, with a search for lower electronic states, 3 runs (31 to 38 atoms): 27 to 54 s each on 16 vCPUs (AMD EPYC, Intel Xeon).", "optB88-vdW single point of a molecule in the DFT code, with a search for lower electronic states, 3 runs (31 to 38 atoms): 26 to 44 s each on 16 vCPUs (AMD EPYC, Intel Xeon).", "HSE06-D3(BJ) single point of a molecule in the DFT code, with a search for lower electronic states (38 atoms): 15 s on one H200.", "ωB97M-V single point of a molecule in the DFT code, with a search for lower electronic states (38 atoms): 43 s on one H200.", "rev-vdW-DF2 single point of a molecule in the DFT code, with a search for lower electronic states (10 atoms): 14 s on 8 vCPUs (AMD EPYC).", "optB88-vdW single point of a molecule in the DFT code, with a search for lower electronic states (10 atoms): 15 s on 8 vCPUs (AMD EPYC).", "HSE06-D3(BJ) single point of a molecule in the DFT code, with a search for lower electronic states (10 atoms): 18 s on 8 vCPUs (AMD EPYC).", "ωB97M-V single point of a molecule in the DFT code, with a search for lower electronic states (10 atoms): 42 s on 8 vCPUs (AMD EPYC).", "HSE06-D3(BJ) single point of a molecule in the DFT code, with a search for lower electronic states, 2 runs (31 atoms): 121 to 127 s each on 16 vCPUs (Intel Xeon).", "ωB97M-V single point of a molecule in the DFT code, with a search for lower electronic states, 2 runs (31 atoms): 91 to 446 s each on 16 vCPUs (AMD EPYC, Intel Xeon).", "rev-vdW-DF2 single points on 7 structures in the DFT code, with a search for lower electronic states, 2 runs (181 to 202 atoms): 417 to 1,088 s each on 16 vCPUs (AMD EPYC, Intel Xeon).", "optB88-vdW single points on 7 structures in the DFT code, with a search for lower electronic states, 2 runs (181 to 202 atoms): 432 to 1,381 s each on 16 vCPUs (AMD EPYC, Intel Xeon).", "HSE06-D3(BJ) single points on 7 structures in the DFT code, with a search for lower electronic states, 2 runs (181 to 202 atoms): 1,866 to 2,670 s each on 16 vCPUs (AMD EPYC, Intel Xeon).", "a run of the DFT code that needed more memory (202 atoms): 6,159 s on 16 vCPUs (Intel Xeon).", "ωB97M-V single points on 7 structures in the DFT code, with a search for lower electronic states (202 atoms): 14,639 s on 32 vCPUs (Intel Xeon).", "r²SCAN+rVV10 force constants by finite differences in the DFT code, 9 runs (38 to 202 atoms): 94 to 4,476 s each on 16 vCPUs (AMD EPYC, Intel Xeon).", "ωB97M-V single points on 7 structures in the DFT code, with a search for lower electronic states (181 atoms): 4,287 s on 16 vCPUs (AMD EPYC)."]}